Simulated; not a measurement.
{"material": "amorphous SiO₂/largely crystalline HfO₂ with an oxide layer of 50% Ce and 50% Dy", "family": "dipole layers between amorphous silica and largely crystalline hafnia", "design": {"dopant": "Ce", "codopant": "Dy", "share": 50}, "added_cations_1e14_per_cm2": {"Ce": 3.63, "Dy": 3.63}, "method": "Learned potentials made this structure. NEP89 quenched the two films, and PET-MAD relaxed them, and then, with every mass set to 25 u, melted the middle of the stack at 5000 K, held it at 3200 K for 4.5 ps, cooled it to 1400 K in 9 ps and then to 100 K, and relaxed it. r²SCAN in our DFT code at 500 eV (PAW, Γ point, dipole correction) then relaxed it for up to 12 steps, towards 0.12 eV/Å. Atoms tagged 0 stayed where the potentials put them, and those tagged 2 moved as one body. The undoped stacks' and crystalline oxides' values were calculated beforehand in our DFT code, with the same PAW files. A threshold shift is the vacuum step of a blank, which is the same stack with a layer of HfO₂, less this stack's. The learned potential is poor for open 4f shells, so it melted Y in place of Dy, and only the DFT relaxation tells the two apart. There Dy is trivalent, with its 4f electrons held in the core, so their levels are left out of the gap.", "check_against_measurements": "This method missed its check: for six elements, differences between mean shifts were 0.32 V off, where 0.25 was allowed and predicting no change gives 0.44. That supports a large change's direction, and not its size. The other quantities are unchecked. No measured shift was compared for Ce. Measured with Dy alone, in other stacks: about −0.25 V from a 1 nm cap, of which an unknown share reached the interface (Van Elshocht et al., Journal of Vacuum Science and Technology B 27, 209, 2009).", "limits": "There is no silicon channel, gate metal or fixed charge, and the layer was put at the interface by hand. The potentials have no explicit long-range electrostatics. PET-MAD's energies favour large dipoles more than r²SCAN's do, so it probably exaggerates differences between layers. The slab's free faces can set its gap. The melt's height is fixed by an assumed volume for each oxide, which the added thickness mostly repeats.", "note": "This is one small glass. Its step scatters from glass to glass by 0.6 to 1.2 V, depending on the layer, so only the mean of many is a prediction. A state's shares are as our DFT code divides it among the atoms, and another division would give other shares.", "caution": "Some of these results are doubtful; see the notes after them.", "zero_of_the_shifts": "The blank only adds HfO₂ to HfO₂, which should shift nothing, yet its vacuum step lies 0.26 ± 0.05 V from that of the stack with no layer, for an unknown cause. So the zero of these shifts is unsure by about that much, and those from the blank were mostly more negative than the measured ones.", "threshold_shift_of_all_cells_V": {"mean": -0.493, "standard_error": 0.064, "cells": 121, "mean_from_the_stack_with_no_layer": -0.224}, "r2SCAN": {"vacuum_step_hafnia_less_silica_eV": -1.807, "slab_gap_eV": 1.624, "highest_filled_state_shares": {"O": 0.94, "Si": 0.04, "Hf": 0.0, "Dy": 0.01, "Ce": 0.01}, "lowest_empty_state_shares": {"O": 0.05, "Si": 0.0, "Hf": 0.0, "Dy": 0.0, "Ce": 0.95}, "threshold_shift_V": 0.188, "largest_force_left_eV_per_angstrom": 0.112, "dopants": {"Ce": {"effective_coordination_number": 5.81, "oxygen_bond_angstrom": 2.276, "share_of_its_oxygens_on_Si": 0.45, "share_of_its_oxygens_on_Hf": 0.55}, "Dy": {"effective_coordination_number": 5.57, "oxygen_bond_angstrom": 2.3, "share_of_its_oxygens_on_Si": 0.38, "share_of_its_oxygens_on_Hf": 0.62}}, "Si_O_Si_bridges": 40, "oxygens_on_one_Si": 16, "O_O_bonds": 0}, "structure_from_the_learned_potentials": {"cell_angstrom": [10.5, 10.5, 30.0], "elements": "O O O O O O Si Si O Si Si O Si Si O O O Si O O O O O Si O Si O O O O O O Si O O Si Si Si O Si O O O O Si O O O Si O O Si Si Si O Si O O O Si O Si O O O Si O O O Si O O O Hf O Hf O O Hf O O O O O Hf Hf O O O O O O Hf O Hf O O O O Hf O O O O O O Hf Hf Hf Hf O O Hf O O O Hf Hf O O O Hf O O O Hf Hf Hf O Hf O O O Hf Hf O O Hf O O O O O Hf O O O Dy Dy Ce O O O O Dy O O Ce O Ce O O Dy O Ce O", "tags": "0100101101011100000011111000011001011101100101010000111000100011111111112112211222121222121121121111222111121211222221222121222221211211121121111111111111111111111111", "positions_angstrom": [[6.141, 8.973, 7.763], [9.576, 5.378, 14.658], [9.391, 1.949, 9.523], [10.166, 5.298, 6.717], [0.925, 7.684, 10.297], [6.963, 2.756, 8.875], [8.372, 3.19, 9.609], [1.059, 3.783, 11.437], [1.742, 6.793, 5.945], [3.523, 0.018, 10.628], [8.683, 5.002, 7.323], [4.948, 0.158, 13.806], [6.879, 3.523, 12.112], [10.467, 5.495, 17.749], [5.403, 3.307, 6.918], [3.148, 7.397, 8.122], [1.824, 9.548, 8.446], [3.17, 6.574, 6.717], [3.683, 3.306, 8.895], [4.172, 9.455, 9.512], [4.825, 0.813, 11.198], [8.176, 3.493, 11.173], [7.125, 7.076, 13.105], [2.65, 2.775, 9.989], [3.852, 5.969, 10.983], [0.199, 6.823, 6.467], [8.494, 9.266, 7.039], [4.538, 7.1, 5.989], [6.724, 8.22, 5.468], [1.167, 3.437, 9.823], [0.706, 5.34, 11.61], [7.877, 6.436, 7.102], [0.592, 8.653, 9.033], [2.721, 3.33, 11.606], [10.077, 9.801, 9.516], [9.054, 0.415, 10.026], [0.752, 6.977, 11.745], [5.771, 0.445, 12.453], [7.638, 0.006, 9.277], [6.23, 7.933, 12.114], [4.641, 7.861, 12.658], [3.407, 5.007, 6.969], [8.854, 4.558, 8.896], [2.64, 9.923, 11.823], [5.357, 8.448, 6.406], [7.182, 4.244, 13.525], [4.016, 9.436, 6.748], [2.171, 7.202, 12.629], [8.147, 7.855, 6.257], [7.968, 3.675, 6.638], [6.979, 1.038, 6.93], [7.304, 10.127, 7.751], [4.119, 6.186, 15.265], [5.355, 5.68, 10.395], [3.979, 5.503, 13.668], [4.506, 4.257, 7.884], [0.11, 7.644, 7.869], [5.345, 5.358, 8.798], [6.55, 9.531, 12.044], [3.329, 9.028, 8.196], [9.567, 7.525, 5.489], [6.842, 2.643, 7.265], [5.781, 4.349, 11.254], [9.148, 0.391, 11.631], [3.185, 7.502, 15.191], [10.442, 4.1, 15.156], [7.014, 8.936, 17.353], [1.426, 4.196, 14.512], [6.197, 7.044, 10.712], [3.644, 6.562, 12.467], [3.562, 4.921, 16.144], [0.255, 2.707, 12.305], [10.355, 3.768, 24.531], [3.534, 9.51, 19.095], [10.342, 0.114, 20.861], [10.354, 10.458, 23.005], [5.104, 9.34, 22.718], [6.886, 5.783, 20.607], [4.912, 6.547, 20.275], [5.103, 6.618, 22.519], [5.104, 4.088, 22.709], [6.852, 3.769, 24.528], [3.336, 5.403, 20.915], [8.604, 9.344, 22.712], [6.88, 9.614, 19.156], [6.854, 5.207, 22.999], [10.356, 6.574, 24.47], [10.352, 1.325, 24.482], [6.786, 0.338, 20.926], [1.603, 9.338, 22.714], [8.568, 7.825, 15.296], [4.952, 5.424, 18.675], [1.603, 7.866, 24.102], [3.415, 0.133, 20.781], [1.544, 1.535, 20.252], [8.605, 4.093, 22.716], [3.001, 7.659, 19.672], [3.359, 2.659, 20.242], [8.324, 8.423, 19.86], [4.948, 1.255, 16.816], [5.112, 1.367, 22.521], [8.604, 6.621, 22.516], [3.351, 9.014, 24.532], [5.708, 6.391, 15.48], [5.336, 8.424, 19.708], [1.557, 10.195, 18.939], [5.186, 1.769, 20.333], [1.604, 2.619, 24.107], [7.556, 6.063, 14.742], [5.103, 7.868, 24.105], [0.211, 6.851, 16.975], [6.987, 2.85, 20.09], [10.356, 5.205, 22.999], [3.354, 6.572, 24.474], [1.608, 6.616, 22.516], [10.352, 9.016, 24.529], [3.354, 10.453, 23.004], [8.332, 9.647, 16.069], [6.853, 6.575, 24.473], [6.854, 9.017, 24.531], [8.605, 1.373, 22.521], [10.111, 9.491, 19.156], [1.606, 4.086, 22.712], [9.788, 2.629, 14.899], [3.355, 3.766, 24.529], [3.355, 5.204, 22.999], [8.603, 7.871, 24.101], [5.105, 2.621, 24.103], [3.356, 1.324, 24.474], [8.645, 1.706, 20.498], [1.6, 1.366, 22.524], [0.151, 7.705, 19.9], [3.516, 10.192, 17.055], [6.854, 10.459, 23.006], [8.804, 6.55, 20.367], [1.285, 5.245, 18.751], [8.587, 0.37, 14.466], [8.604, 2.62, 24.108], [9.009, 5.487, 18.6], [10.341, 5.417, 20.991], [6.858, 1.326, 24.481], [5.198, 0.374, 18.831], [8.548, 0.426, 18.968], [1.584, 6.387, 20.399], [6.598, 1.926, 12.597], [3.142, 2.281, 16.471], [10.351, 2.628, 20.406], [3.11, 9.416, 13.877], [0.303, 7.448, 14.865], [7.503, 2.446, 15.036], [7.471, 4.286, 16.248], [10.038, 9.864, 17.119], [5.298, 2.502, 15.199], [6.942, 0.893, 16.492], [1.534, 0.646, 16.642], [0.066, 4.181, 16.795], [1.57, 2.208, 18.369], [3.094, 3.844, 18.119], [10.189, 7.578, 12.731], [10.446, 0.79, 13.277], [5.157, 2.763, 18.187], [2.093, 1.321, 14.332], [6.818, 4.383, 18.352], [2.669, 1.181, 9.875], [3.245, 3.104, 14.346], [0.961, 9.589, 14.687]]}, "structure_after_r2SCAN": {"cell_angstrom": [10.5, 10.5, 30.0], "elements": "O O O O O O Si Si O Si Si O Si Si O O O Si O O O O O Si O Si O O O O O O Si O O Si Si Si O Si O O O O Si O O O Si O O Si Si Si O Si O O O Si O Si O O O Si O O O Si O O O Hf O Hf O O Hf O O O O O Hf Hf O O O O O O Hf O Hf O O O O Hf O O O O O O Hf Hf Hf Hf O O Hf O O O Hf Hf O O O Hf O O O Hf Hf Hf O Hf O O O Hf Hf O O Hf O O O O O Hf O O O Dy Dy Ce O O O O Dy O O Ce O Ce O O Dy O Ce O", "tags": "0100101101011100000011111000011001011101100101010000111000100011111111112112211222121222121121121111222111121211222221222121222221211211121121111111111111111111111111", "positions_angstrom": [[6.141, 8.973, 7.763], [9.537, 5.427, 14.552], [9.391, 1.949, 9.523], [10.166, 5.298, 6.717], [0.956, 7.698, 10.28], [6.963, 2.756, 8.875], [8.37, 3.189, 9.596], [1.029, 3.817, 11.362], [1.742, 6.793, 5.945], [3.515, 0.02, 10.624], [8.683, 5.002, 7.323], [5.004, 0.209, 13.833], [6.855, 3.579, 12.067], [10.42, 5.612, 17.617], [5.403, 3.307, 6.918], [3.148, 7.397, 8.122], [1.824, 9.548, 8.446], [3.17, 6.574, 6.717], [3.683, 3.306, 8.895], [4.172, 9.455, 9.512], [4.792, 0.845, 11.215], [8.162, 3.531, 11.152], [7.062, 7.144, 13.07], [2.632, 2.78, 9.958], [3.814, 6.029, 10.947], [0.199, 6.823, 6.467], [8.494, 9.266, 7.039], [4.538, 7.1, 5.989], [6.724, 8.22, 5.468], [1.152, 3.438, 9.76], [0.652, 5.359, 11.532], [7.877, 6.436, 7.102], [0.592, 8.653, 9.033], [2.688, 3.378, 11.559], [10.077, 9.801, 9.516], [9.048, 0.413, 10.009], [0.705, 6.985, 11.701], [5.775, 0.493, 12.446], [7.638, 0.006, 9.277], [6.185, 7.993, 12.063], [4.587, 7.956, 12.594], [3.407, 5.007, 6.969], [8.854, 4.558, 8.896], [2.643, 9.92, 11.822], [5.357, 8.448, 6.406], [7.162, 4.325, 13.464], [4.016, 9.436, 6.748], [2.098, 7.2, 12.624], [8.147, 7.855, 6.257], [7.968, 3.675, 6.638], [6.979, 1.038, 6.93], [7.304, 10.127, 7.751], [4.11, 6.287, 15.194], [5.319, 5.72, 10.376], [3.989, 5.598, 13.608], [4.506, 4.257, 7.884], [0.11, 7.644, 7.869], [5.345, 5.358, 8.798], [6.536, 9.584, 12.008], [3.329, 9.028, 8.196], [9.567, 7.525, 5.489], [6.842, 2.643, 7.265], [5.729, 4.384, 11.237], [9.105, 0.407, 11.61], [3.177, 7.599, 15.121], [10.428, 4.168, 15.047], [6.845, 9.099, 17.161], [1.399, 4.299, 14.382], [6.164, 7.084, 10.678], [3.6, 6.651, 12.417], [3.507, 5.027, 16.043], [0.234, 2.743, 12.23], [10.283, 3.965, 24.354], [3.463, 9.66, 18.928], [10.266, 0.283, 20.69], [10.281, 10.655, 22.828], [5.032, 9.537, 22.541], [6.811, 5.952, 20.423], [4.832, 6.725, 20.101], [5.031, 6.815, 22.342], [5.032, 4.285, 22.532], [6.78, 3.966, 24.351], [3.264, 5.581, 20.743], [8.531, 9.54, 22.536], [6.8, 9.78, 18.967], [6.781, 5.404, 22.822], [10.284, 6.771, 24.294], [10.279, 1.522, 24.305], [6.711, 0.507, 20.745], [1.531, 9.535, 22.537], [8.559, 7.886, 15.215], [4.872, 5.583, 18.52], [1.531, 8.063, 23.925], [3.338, 0.286, 20.614], [1.469, 1.687, 20.082], [8.532, 4.29, 22.539], [2.941, 7.805, 19.464], [3.29, 2.814, 20.068], [8.247, 8.563, 19.613], [4.888, 1.388, 16.658], [5.039, 1.564, 22.344], [8.532, 6.818, 22.339], [3.278, 9.211, 24.356], [5.694, 6.467, 15.455], [5.264, 8.608, 19.578], [1.488, 10.348, 18.767], [5.125, 1.928, 20.165], [1.532, 2.816, 23.93], [7.536, 6.129, 14.678], [5.031, 8.064, 23.928], [0.187, 6.963, 16.844], [6.92, 3.015, 19.935], [10.284, 5.402, 22.822], [3.282, 6.768, 24.297], [1.536, 6.812, 22.339], [10.28, 9.212, 24.352], [3.281, 10.649, 22.827], [8.257, 9.715, 15.927], [6.781, 6.772, 24.296], [6.782, 9.213, 24.354], [8.533, 1.57, 22.344], [10.037, 9.647, 18.998], [1.533, 4.283, 22.535], [9.829, 2.661, 14.844], [3.283, 3.963, 24.352], [3.282, 5.401, 22.822], [8.531, 8.068, 23.924], [5.033, 2.818, 23.926], [3.284, 1.521, 24.297], [8.583, 1.871, 20.316], [1.528, 1.563, 22.347], [0.076, 7.877, 19.767], [3.446, 10.318, 16.871], [6.782, 10.655, 22.829], [8.737, 6.714, 20.191], [1.237, 5.378, 18.621], [8.536, 0.46, 14.373], [8.532, 2.817, 23.931], [8.958, 5.631, 18.445], [10.275, 5.593, 20.819], [6.786, 1.523, 24.304], [5.104, 0.534, 18.66], [8.478, 0.583, 18.796], [1.517, 6.564, 20.234], [6.574, 1.992, 12.561], [3.092, 2.409, 16.344], [10.286, 2.787, 20.226], [3.111, 9.541, 13.895], [0.286, 7.527, 14.746], [7.486, 2.548, 14.957], [7.462, 4.382, 16.164], [9.951, 9.969, 16.971], [5.248, 2.653, 15.062], [6.9, 1.06, 16.408], [1.472, 0.78, 16.507], [0.053, 4.29, 16.681], [1.506, 2.353, 18.209], [3.042, 3.984, 17.982], [10.107, 7.591, 12.645], [10.419, 0.835, 13.227], [5.112, 2.917, 18.028], [2.15, 1.332, 14.247], [6.742, 4.549, 18.233], [2.648, 1.185, 9.887], [3.229, 3.204, 14.221], [0.906, 9.677, 14.596]]}, "notes_on_the_results": {"known_limit": "Where our DFT code holds a lanthanide's 4f shell in the core, it uses pslibrary's PAW files with an added f projector. That projector was set by agreement with VASP, so a repeat in VASP isn't wholly independent. "}, "run_times": ["melt and quench of 2 cells with the learned potential PET-MAD, 64 runs (166 atoms): 2,069 to 6,482 s each on 4 vCPUs (AMD EPYC, Intel Xeon).", "r²SCAN relaxation in our DFT code, 128 runs (166 atoms): 449 to 12,205 s each on 16 vCPUs (AMD EPYC, Intel Xeon).", "HSE06 single point in our DFT code, 3 runs (166 atoms): 586 to 864 s each on 16 vCPUs (AMD EPYC, Intel Xeon)."]}